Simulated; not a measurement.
{"formula": "Hf2Ta4C3As3", "space_group": "C2/c", "property": "electric field gradients and quadrupole couplings", "method": {"name": "r²SCAN", "program": "dft", "known_error": "In our tests on 74 crystals, 83 quadrupole couplings of various elements lay typically 10% from the measured ones, and within 25% four times in five, though small ones can be far off."}, "notes": ["The gradients are for atoms at rest. Vzz is the tensor's principal value of largest size. A coupling is the size of eQVzz/h, for the isotope's tabulated quadrupole moment Q (Stone, IAEA, INDC(NDS)-0833, 2021). A site's number counts its element's sites in the structure's order.", "Spin–orbit coupling is left out, which can move the gradients at and beside Hf and Ta. In our tests it moved some heavy elements' by next to nothing, and Bi's in Bi₂Se₃ by over half."], "caution": "Some of these results are doubtful; see the notes after them.", "values": {"sites": {"Hf": {"Vzz_1e21_V_per_m2": -5.19, "asymmetry": 0.24, "isotope": "177Hf", "quadrupole_coupling_size_MHz": 423, "highest_NQR_line_MHz": 90.1}, "Ta1": {"Vzz_1e21_V_per_m2": 3.05, "asymmetry": 0.98, "isotope": "181Ta", "quadrupole_coupling_size_MHz": 234, "highest_NQR_line_MHz": 45.0}, "Ta2": {"Vzz_1e21_V_per_m2": -3.29, "asymmetry": 0.93, "isotope": "181Ta", "quadrupole_coupling_size_MHz": 252, "highest_NQR_line_MHz": 48.9}, "C1": {"Vzz_1e21_V_per_m2": 0.17, "asymmetry": 0.19}, "C2": {"Vzz_1e21_V_per_m2": 0.16, "asymmetry": 0.17}, "As1": {"Vzz_1e21_V_per_m2": 4.79, "asymmetry": 0.26, "Vzz_axis": "along a", "isotope": "75As", "quadrupole_coupling_size_MHz": 36.0, "highest_NQR_line_MHz": 18.2}, "As2": {"Vzz_1e21_V_per_m2": 4.73, "asymmetry": 0.33, "Vzz_axis": "at 90° to its shortest bond (to Hf)", "isotope": "75As", "quadrupole_coupling_size_MHz": 35.6, "highest_NQR_line_MHz": 18.1}}}, "structure": {"cell": {"a": 10.071, "b": 5.821, "c": 12.44, "beta": 105.65}, "sites": [["Hf", "8f", 0.0485, 0.0823, 0.8983], ["Ta", "8f", 0.1143, 0.4153, 0.093], ["Ta", "8f", 0.2197, 0.4176, 0.4071], ["C", "4c", 0.25, 0.25, 0], ["C", "8f", 0.0836, 0.2507, 0.5], ["As", "4e", 0, 0.5733, 0.25], ["As", "8f", 0.1719, 0.0889, 0.2501]], "relaxed_in": "r²SCAN", "starting_structure": "a calculated one from the Open Quantum Materials Database"}, "ground_state": {"method": "r²SCAN", "program": "dft", "energy_above_hull_meV_per_atom": 0, "magnetic_order": "none"}, "notes_on_the_results": {"notes": ["By Löwdin's projections, As1's p orbital along the axis of Vzz holds 1.22 electrons, and the two across it 1.28 each on average; As2's p orbital along the axis of Vzz holds 1.22 electrons, and the two across it 1.28 each on average. These counts move charge from anions to cations, so they compare only between sites with like neighbours, and to about 0.03 electron. In our tests an imbalance of under 0.2 electron followed the gradient poorly.", "At Hf, Ta1, Ta2, C1 and C2, a coarser mesh of k-points may change the gradient by up to a quarter, or by 0.04 × 10²¹ V/m² where it is small.", "Where the asymmetry is near 1, Vzz's sign and axis say little."]}, "run_times": {"this_property": ["r²SCAN single point with electric field gradients, 2 runs (24 atoms): 31 s (288 k-points) and 47 s (605 k-points) on 16 vCPUs (AMD EPYC).", "r²SCAN single point (24 atoms, 288 k-points): 41 s on 16 vCPUs (AMD EPYC).", "Together these used 32 vCPU-minutes."]}}